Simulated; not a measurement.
{"formula": "AuF", "space_group": "P2_1/m", "property": "electric field gradients and quadrupole couplings", "method": {"name": "r²SCAN+rVV10", "program": "dft", "known_error": "These runs use's own PAW data, which differ from the ground state's."}, "notes": ["The gradients are for atoms at rest. Vzz is the tensor's principal value of largest size. A coupling is the size of eQVzz/h, for the isotope's tabulated quadrupole moment Q (Stone, IAEA, INDC(NDS)-0833, 2021).", "Spin–orbit coupling is left out, which can move the gradients at and beside Au. In our tests it moved some heavy elements' by next to nothing, and Bi's in Bi₂Se₃ by over half."], "caution": "Some of these results are doubtful; see the notes after them.", "values": {"sites": {"Au": {"Vzz_1e21_V_per_m2": 3.89, "asymmetry": 0.11, "Vzz_axis": "along b", "isotope": "197Au", "quadrupole_coupling_size_MHz": 51.5, "highest_NQR_line_MHz": 25.8}, "F": {"Vzz_1e21_V_per_m2": -11.8, "asymmetry": 0.51}}}, "structure": {"cell": {"a": 3.151, "b": 3.327, "c": 5.586, "beta": 93.24}, "sites": [["Au", "2e", 0.1073, 0.25, 0.3462], ["F", "2e", 0.7275, 0.25, 0.8706]], "relaxed_in": "r²SCAN+rVV10", "starting_structure": "a calculated one from the Open Quantum Materials Database"}, "ground_state": {"method": "r²SCAN+rVV10", "program": "dft", "energy_above_hull_meV_per_atom": 36, "magnetic_order": "none"}, "notes_on_the_results": {"notes": ["By Löwdin's projections in the DFT code, Au's d orbitals hold 9.43 electrons, and dxy + dx²−y² − (dxz + dyz)/2 − dz² is +0.21, with z along the axis of Vzz. These counts move charge from anions to cations, so they compare only between sites with like neighbours, and to about 0.03 electron. A positive imbalance makes Vzz more positive, but uneven p orbitals, which aren't counted, often outweigh it.", "The gradient at Au is less sure than the known error says. Those of linear gold(I) were 11 to 38% too small, and those of square-planar gold(III) up to 1.9 mm/s off, most of all where the measured one is near zero.", "At F, a coarser mesh of k-points may change the gradient by up to a quarter, or by 0.04 × 10²¹ V/m² where it is small.", "The remaining notes are on the crystal's structure and ground state.", "The ground state's bands, in r²SCAN+rVV10, touch or overlap only slightly, and that functional can close a real gap."]}, "run_times": {"this_property": ["r²SCAN+rVV10 single point with electric field gradients (4 atoms, 17,280 k-points): 78 s on 16 vCPUs (Intel Xeon).", "r²SCAN+rVV10 single point with electric field gradients on a coarser k-mesh as a check (4 atoms, 6,688 k-points): 28 s on 4 vCPUs (Intel Xeon).", "r²SCAN+rVV10 single point (4 atoms, 3,600 k-points): 17 s on 16 vCPUs (AMD EPYC).", "Together these used 27 vCPU-minutes."]}}